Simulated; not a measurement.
{"step": "CCN* → CN* + C*", "face": "RhAl(110)", "about": "Part of a survey of atoms and small clusters of C, B, Si and P, some with N or O, which a precursor or co-reactant might leave in the thermal atomic layer deposition of RhAl on itself. The slab was cut from the crystal at rev-vdW-DF2's lattice (a = 2.990 Å), and is 6.4 Å thick, with its lowest 50% of atoms held and Al and Rh outermost. In rev-vdW-DF2 it had the lowest surface energy of 8 endings of 5 low-index faces that aren't polar, each in its smallest cell, at chemical potentials midway between those of the film's equilibria with its two neighbouring solids. In rev-vdW-DF2's tests of this slab with Cl, CO and an adatom, a finer k-mesh than the energies' moved an energy of adsorption by up to 0.04 eV (2.3%), a wider cell (where the site was the same) by 0.009 eV (0.5%), and more held layers by 0.06 eV (3.7%), where the percentages are of those energies' mean size.", "method": "Plane-wave PAW DFT in our DFT code. rev-vdW-DF2 made the structures and vibrations, from starts that learned potentials proposed, and r²SCAN+rVV10, optB88-vdW and RPBE are single points on those structures. optB88-vdW is close kin to rev-vdW-DF2, so their agreement shows little, and RPBE has no dispersion, so it binds large fragments too weakly. A star marks what is adsorbed. Each fragment is alone in its cell on a clean face, where a film that grows is crowded and rough. Energies are electronic, with no zero-point energy unless they say so. The slab is Al32Rh32, with its lowest 32 atoms held, in a cell of 1.01 nm² by 22.5 Å, with a dipole correction. Its k-mesh is 2×2 shifted for structures and 3×3 for energies, which are extrapolated from a Gaussian smearing of 0.2 eV. Each energy had a search for lower electronic states. rev-vdW-DF2's also tested for a magnet, and the other methods have spin only where it found one. Wavenumbers are with the slab held still, so by the reduced mass the stretch of a bond to one of its atoms is too low, by up to about half where that atom is much the lighter. Reactants and products are each at their lowest found, and apart, from runs that aren't among those timed here. Atoms count as bonded within 1.22 times the sum of their covalent radii plus 0.1 Å, and hollows of different stacking aren't told apart.", "search": "The learned potential PET-MAD began 18 scans and 40 guesses with the bonds half made, and refined the lowest, which it also tried at 24 other places. Another learned potential climbed from 32 copies of the lowest tops. DFT tried 3 of the lowest paths, and a lower one may exist. Moves between sites and conformers are taken to be faster than the step. One calculator jumped between all these structures, which is the likely cause of any warning on its trajectory's energy.", "known_errors": ["Against 15 barriers of small molecules on Ru, Rh, Ir and NiAl, derived from measurements (three are those of functionals that match molecular beams, one of them RPBE), the mean absolute error was 0.41 eV (46% of the mean size) in rev-vdW-DF2, 0.50 (55%) in r²SCAN+rVV10, 0.35 (39%) in optB88-vdW and 0.16 (18%) in RPBE. On average rev-vdW-DF2 put the 7 from the gas 0.56 eV (77%) too low, the 5 splittings on the surface 0.29 eV (31%) too low and the 3 recombinations 0.28 eV (22%) too high. In rev-vdW-DF2, 29 differences between them of over 0.2 eV (0.87 on average) were 58% off, and 86% had the right sign. So rev-vdW-DF2 missed our pass mark (0.2 eV and 25%, with differences under 50% off and 85% right in sign). RPBE met it. Trends between faces are barely tested. No measured case had a halogen, a precursor or a large ligand, or was on Mo or a silicide.", "No measured case had B, Si, P, a bare cluster or a C–C scission, and the error in an energy of formation grows with each atom.", "A random 162 steps were searched again on PET-MAD alone, about three times as hard and from another seed. In rev-vdW-DF2 its top was over 0.1 eV lower (about 14% of a typical barrier) in 24, and that much higher in 11. Only 10 of the lower ones were converged saddles that lead to the products, and those were at most 0.5 eV lower.", "As a test of the program alone, VASP made r²SCAN+rVV10 single points on the same structures for 1099 steps of smaller fragments without spin. Its barriers differed from our DFT code's by a mean 0.004 eV (0.6% of their mean size), and by at most 0.03."], "outcome": "The top is a saddle that was converged on DFT's forces, with a negative curvature along its mode. DFT relaxations from its two sides gave the structures before and after it. Those could stop at 0.05 eV/Å, so either may be a shelf and no true minimum.", "reaction_energy_eV": {"rev-vdW-DF2": 0.29, "r²SCAN+rVV10": 0.17, "optB88-vdW": 0.36, "RPBE": 0.72, "range": "0.55 eV, 143% of their mean size (0.19 eV without RPBE)", "signs": "agree"}, "in_rev-vdW-DF2": {"apart": {"CCN*": "C to 2 Al and 2 Rh", "C*": "C to 2 Al and 2 Rh", "CN*": "C to 1 Al and 2 Rh; N to 1 Al"}, "along_the_path": {"before": {"eV_against_the_top_on_the_structures_mesh": -1.6, "parting_C1–C2_Å": 1.38, "bonded": "C to 1 Al and 2 Rh"}, "top": {"eV_against_the_top_on_the_structures_mesh": 0.0, "parting_C1–C2_Å": 1.99, "bonded": "C to 1 Al and 2 Rh; C to 1 Rh"}, "after": {"eV_against_the_top_on_the_structures_mesh": -0.68, "parting_C1–C2_Å": 2.93, "bonded": "C to 1 Al and 2 Rh (×2); N to 1 Al"}}, "at_the_top": {"bonds_to_the_slab_Å": {"C1–Rh(s)": [1.89, 2.07], "C1–Al(s)": [1.95], "C2–Rh(s)": [2.0]}, "own_bonds_Å": {"C2–N3": 1.18}, "bader_charge_e": -1.27, "bader_charges_e": {"C1": -0.85, "C2": 0.69, "N3": -1.12}, "work_function_eV": {"clean": 5.05, "with_it": 5.78}, "d_band_centre_of_the_bonded_atoms_when_clean_eV": -1.61, "largest_move_of_a_slab_atom_Å": 1.03, "wavenumbers_cm-1": "253i 53 126 310 348 367 415 694 2044", "structure_Å": "C1 0.00 0.00 0.96; C2 -0.32 -1.70 1.95; N3 -0.41 -1.70 3.13; Al(s) -1.66 1.02 0.81; Rh(s) -0.20 -1.80 -0.04; Rh(s) 1.46 0.55 -0.11"}}, "notes_on_the_results": {"doubts": ["The top moves an atom of the slab by 1.03 Å, so it doesn't simply lie on the face as that was cut."]}, "run_times": ["a search for a fragment's poses with the learned potential PET-MAD (67 atoms): 381 s on 16 vCPUs (Intel Xeon).", "a search for a step's saddles with the learned potential PET-MAD (67 atoms): 651 s on 16 vCPUs (Intel Xeon).", "rev-vdW-DF2 search for a saddle and its ends in our DFT code, with the learned potential PET-MAD choosing the steps, 2 runs (67 atoms): 359 to 1,948 s each on 16 vCPUs (AMD EPYC, Intel Xeon).", "rev-vdW-DF2 relaxation of a slab in our DFT code (64 atoms): 21 s on 16 vCPUs (AMD EPYC).", "rev-vdW-DF2 single point on a slab in our DFT code, with a search for lower electronic states, 3 runs (64 to 67 atoms): 12 to 585 s each on 16 vCPUs (AMD EPYC, Intel Xeon).", "r²SCAN+rVV10 single point on a slab in our DFT code, with a search for lower electronic states, 2 runs (64 to 67 atoms): 55 to 143 s each on 16 vCPUs (AMD EPYC, Intel Xeon).", "optB88-vdW single point on a slab in our DFT code, with a search for lower electronic states, 2 runs (64 to 67 atoms): 19 to 33 s each on 16 vCPUs (AMD EPYC, Intel Xeon).", "RPBE single point on a slab in our DFT code, with a search for lower electronic states, 2 runs (64 to 67 atoms): 16 to 21 s each on 16 vCPUs (AMD EPYC).", "searches for saddles and their ends with a learned potential, and not DFT (67 atoms): 5 s on one shared H100.", "rev-vdW-DF2 force constants of an adsorbate by finite differences in our DFT code (67 atoms): 401 s on 16 vCPUs (Intel Xeon)."]}